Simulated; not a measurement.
{"formula": "Zn4SeS3", "space_group": "P-43m", "property": "a dopant's or impurity's charge states, levels and formation energy", "of": {"defect": "Au on Zn's site"}, "series": ["Guests on Zn's site in Zn4SeS3 (P-43m)", "Au on Zn's site in different crystals"], "results": {"r²SCAN": {"method": {"name": "r²SCAN supercell at one k-point, searched from several starting structures in PBEsol, corrected for its size, and set against HSE06's band edges, with the energies of the states that are stable or nearly so from a larger supercell of 96 atoms", "program": "VASP 6.6.1 for the supercells and the alignment of the band edges, and our DFT code for the host's permittivities, gap in HSE06 and competing phases, with our own scripts for the search, the relaxations and the size correction", "known_error": "As it's run here, against 33 measured levels of 4d and 5d metals on a site (21 in Si or Ge), this method was 0.18 eV off on average, or 14% of the gap (35% at worst), and mostly too high, where guessing mid-gap is 26% off. Any that it didn't find in the gap (5) count as at its edge. That passed our mark. As it's run here, 23 levels of single acceptors were 0.20 eV from measured ones on average, or 48% of their mean depth, and mostly too deep. It gave no value for 1 more, which may be the harder ones. The tests of the method as it's run here weren't blind: the calculation, and our rules for which values count, were refined after results on those cases had been seen, though nothing was fitted to them. With earlier builds and no larger supercell, a blind test missed our pass mark on 15 acceptors, whose depths were 0.20 eV from measured ones on average (75% of the mean depth), and mostly too large. Localised holes have come out as much as 0.8 eV too deep, which for Zn in Ga₂O₃ was 108% of the measured depth. Formation energies were checked only for 8 interstitial 3d metals in Si, and were 0.43 eV (16%) from measured ones on average, and mostly too low.", "formation_energies": "They are VASP's, all raised by 0.04 eV, which is our DFT code's difference from it on single points at a charge of −1, each with its own elements. That is because VASP's PAW files here are lighter."}, "values": {"host_band_gap_in_HSE06_eV": 3.03, "stable_charges": [1, 0, -1], "transition_levels": [{"charges": "+1/0", "above_valence_band_eV": null, "below_conduction_band_eV": null}, {"charges": "0/-1", "rests_on": "the carrier's orbital in the distorted cell without it, which avoids self-interaction", "above_valence_band_eV": 1.2, "below_conduction_band_eV": 1.84, "kind": "hole localised at the defect"}], "formation_energy_with_fermi_level_at_valence_band_top_eV": {"+1": 1.09, "-1": 2.63}, "formation_energy_with_fermi_level_in_mid_gap_eV": 1.12, "growth_for_these_energies": {"favours_the_defect": "most", "chemical_potentials_from_elements_at_0_K_eV": {"Au": -0.26, "Zn": -1.7}, "in_equilibrium_with": ["the phases into which the crystal would decompose, in its place", "solid AuSe from the Materials Project", "solid ZnSe from the Materials Project"]}, "unpaired_electrons": {"+1": null, "0": 1, "-1": 0}, "capture_of_a_carrier": {"charge_before": 0, "captures": "electron", "zero_phonon_line_eV": 1.84, "relaxation_energy_eV": 0.25, "mean_phonon_energy_meV": 27, "huang_rhys_factor": 9.3, "classical_barrier_to_nonradiative_capture_eV": 2.56, "emission_peak_if_radiative_eV": 1.59, "emission_width_at_300_K_eV": 0.28}}, "bader_charges": {"method": "Bader's partition of r²SCAN's density in our DFT code, on VASP's structures and spins, in units of e. They are usually much smaller than formal charges.", "by_the_cell's_charge": {"+1": {"guest": 0.31, "atom_that_it_replaces": 0.93, "nearest_neighbours": [{"element": "Se", "count": 1, "mean_charge": -0.54, "in_the_perfect_crystal": -0.84}, {"element": "S", "count": 3, "mean_charge": -0.75, "in_the_perfect_crystal": -0.97}]}, "−1": {"guest": 0.11, "atom_that_it_replaces": 0.93, "nearest_neighbours": [{"element": "Se", "count": 1, "mean_charge": -0.79, "in_the_perfect_crystal": -0.84}, {"element": "S", "count": 3, "mean_charge": -0.88, "in_the_perfect_crystal": -0.97}]}}}, "second_code": {"method": "Our DFT code repeated the stable states in r²SCAN as single points on VASP's structures and spins, with its own PAW files and its own energies of the elements. It then searched each for a lower electronic state, with the spin free and the atoms held. The structures, the band edges, any change in a larger supercell and any hydrogen-like estimate are taken from the first calculation, so those aren't checked. For a localised carrier only the closed shell at its structure was repeated, since its energy is taken from that.", "levels_above_valence_band": {"(0/−1)": {"VASP_eV": 1.2, "dft_eV": 1.19, "difference_as_percent_of_the_gap": -0.3}}, "formation_energy_from_the_elements_in_mid_gap": {"VASP_eV": 2.52, "dft_eV": 2.56, "difference_as_percent": 1.5}, "search_by_charge": {"+1": "It found no state more than 0.05 eV lower.", "−1": "It found no state more than 0.05 eV lower."}}}, "HSE06": {"method": {"name": "HSE06 supercell at one k-point, with the atoms relaxed from where r²SCAN left them after a search in PBEsol, and corrected for its size, with r²SCAN's changes of energy in a larger supercell of 96 atoms", "program": "Our DFT code, after the semilocal runs in VASP 6.6.1, with our own scripts for the search, the relaxations and the size correction", "known_error": "As it's run here, against 33 measured levels of 4d and 5d metals on a site (21 in Si or Ge), this method was 0.12 eV off on average, or 10% of the gap (32% at worst), and mostly too high, where guessing mid-gap is 26% off. Any that it didn't find in the gap (6) count as at its edge. That passed our mark. As it's run here, 22 levels of single acceptors were 0.12 eV from measured ones on average, or 29% of their mean depth. It gave no value for 2 more, which may be the harder ones. The tests of the method as it's run here weren't blind: the calculation, and our rules for which values count, were refined after results on those cases had been seen, though nothing was fitted to them. It usually binds a localised hole less deeply than the study in r²SCAN does."}, "values": {"host_band_gap_eV": 3.03, "stable_charges": [1, 0, -1], "transition_levels": [{"charges": "+1/0", "above_valence_band_eV": 0.26, "below_conduction_band_eV": 2.78}, {"charges": "0/-1", "above_valence_band_eV": 1.0, "below_conduction_band_eV": 2.03}], "capture_of_a_carrier": {"charge_before": 0, "captures": "electron", "zero_phonon_line_eV": 2.03, "relaxation_energy_eV": 0.31, "mean_phonon_energy_meV": 27, "huang_rhys_factor": null, "classical_barrier_to_nonradiative_capture_eV": 2.35, "emission_peak_if_radiative_eV": 1.72, "emission_width_at_300_K_eV": 0.31}}}, "DD-RSH-CAM": {"method": {"name": "DD-RSH-CAM supercell at one k-point, with the atoms relaxed from where r²SCAN left them after a search in PBEsol, and corrected for its size, with r²SCAN's changes of energy in a larger supercell of 96 atoms", "program": "Our DFT code, after the semilocal runs in VASP 6.6.1, with our own scripts for the search, the relaxations and the size correction", "known_error": "As it's run here, against 31 measured levels of 4d and 5d metals on a site (21 in Si or Ge), this method was 0.17 eV off on average, or 13% of the gap (32% at worst), and mostly too high, where guessing mid-gap is 25% off. Any that it didn't find in the gap (6) count as at its edge. That passed our mark. It gave no value for 2 more. As it's run here, 20 levels of single acceptors were 0.53 eV from measured ones on average, or 122% of their mean depth, and mostly too deep. We count that as a miss. It gave no value for 4 more, which may be the harder ones. The tests of the method as it's run here weren't blind: the calculation, and our rules for which values count, were refined after results on those cases had been seen, though nothing was fitted to them. Localised holes have come out over 1 eV too deep, which for Li in MgO is over 150% of the measured depth."}, "values": {"host_band_gap_eV": 3.71, "stable_charges": [1, 0, -1], "transition_levels": [{"charges": "+1/0", "above_valence_band_eV": 0.55, "below_conduction_band_eV": 3.15}, {"charges": "0/-1", "above_valence_band_eV": 1.32, "below_conduction_band_eV": 2.38}], "capture_of_a_carrier": {"charge_before": 0, "captures": "electron", "zero_phonon_line_eV": 2.38, "relaxation_energy_eV": 0.34, "mean_phonon_energy_meV": 28, "huang_rhys_factor": null, "classical_barrier_to_nonradiative_capture_eV": 3.09, "emission_peak_if_radiative_eV": 2.05, "emission_width_at_300_K_eV": 0.33}}}}, "formation_energy_from_the_elements_in_mid_gap": {"about": "The guest comes from its element at 0 K, and any atom that it replaces returns to its own, so no compound limits their chemical potentials. The Fermi level is in the middle of HSE06's gap, and each method has its own lowest charge there. The elements have r²SCAN's structures and magnetic orders in each method, but for weak moments and moves worth under 0.05 eV, and any change that r²SCAN found in a larger supercell is added in each. Unless it's noted otherwise, the r²SCAN and rev-vdW-DF2 values are VASP's, shifted by our DFT code's difference from it on single points in r²SCAN. The HSE06 value comes from the same code and supercells as its levels, with no dispersion forces. The rev-vdW-DF2 value comes from single points in VASP on r²SCAN's structures and spins, at each charge within 0.5 eV of the lowest in r²SCAN. HSE06's and rev-vdW-DF2's formation energies haven't been checked against measurements.", "r²SCAN": {"program": "VASP, shifted towards our DFT code", "charge": -1, "energy_eV": 2.56}, "HSE06": {"program": "our DFT code", "charge": -1, "energy_eV": 2.58, "by_charge_with_fermi_level_at_valence_band_top_eV": {"+1": 2.84, "0": 3.1, "−1": 4.1}}, "rev-vdW-DF2": {"program": "VASP, shifted towards our DFT code", "charge": -1, "energy_eV": 2.43}, "agreement": {"on_the_sign": "they agree", "spread_eV": 0.15, "spread_as_percent_of_the_mean_size": 6}}, "explaining_quantities": {"about": "These are for the first supercell, and the charges that came out stable, except those whose energy is only an estimate. Each functional relaxes from the last one's structure, and stops once it's predicted to gain under 8 meV more (16 in r²SCAN, after its first step), so distances may be a few hundredths of an Å off its own minimum, or still the last one's. One k-point can split bonds that should be equal, by as much as 6% for a soft centre in a narrow gap, and so a splitting of that size doesn't show a real distortion. A guest's move off its site may be false too. Orbitals are Kohn–Sham ones at the supercell's one k-point, which misses the band edges, and count from that functional's own valence-band top with no correction for the cell's charge, so they aren't transition levels. The nearest atoms needn't all be bonded.", "host_band_edges_on_r²SCAN's_structure_with_the_mean_potentials_aligned": {"r²SCAN": {"valence_band_top_eV": 0.0, "conduction_band_bottom_eV": 2.4}, "HSE06": {"valence_band_top_eV": -0.42, "conduction_band_bottom_eV": 2.62}}, "host_static_permittivity_in_r²SCAN_principal_values": [8.8, 8.8, 8.8], "r²SCAN": {"moments_and_shares": "within VASP's atomic spheres", "nearest_atoms_of_the_replaced_atom_Å": {"S": [2.34, 2.34, 2.34], "Se": [2.42]}, "by_charge": {"+1": {"is_settled": false, "no_atom_moved_in_this_functional": true, "nearest_atoms_Å": {"S": [2.37, 2.38, 2.5], "Se": [2.6]}, "guest_off_its_site_Å": 0.26, "largest_move_of_a_host_atom_Å": 0.19, "the_cell's_moment_μB": 2, "moment_on_the_guest_μB": 0.41, "highest_filled_orbital": {"eV": -0.32, "percent_on_the_guest": 22}, "lowest_empty_orbital": {"eV": 0.0, "percent_on_the_guest": 29}}, "0": {"nearest_atoms_Å": {"S": [2.43, 2.45, 2.49], "Se": [2.56]}, "guest_off_its_site_Å": 0.15, "largest_move_of_a_host_atom_Å": 0.17, "percent_of_the_trapped_carrier_on_the_guest": 44}, "-1": {"nearest_atoms_Å": {"S": [2.44, 2.45, 2.46], "Se": [2.76]}, "guest_off_its_site_Å": 0.33, "largest_move_of_a_host_atom_Å": 0.19, "the_cell's_moment_μB": 0, "highest_filled_orbital": {"eV": 0.55, "percent_on_the_guest": 39}, "lowest_empty_orbital": {"eV": 3.83, "percent_on_the_guest": 2}}}}, "HSE06": {"moments_and_shares": "Hirshfeld's and Voronoi's, in our DFT code", "nearest_atoms_of_the_replaced_atom_Å": {"S": [2.34, 2.34, 2.34], "Se": [2.42]}, "by_charge": {"+1": {"nearest_atoms_Å": {"S": [2.37, 2.37, 2.49], "Se": [2.59]}, "guest_off_its_site_Å": 0.28, "largest_move_of_a_host_atom_Å": 0.2, "the_cell's_moment_μB": 2, "moment_on_the_guest_μB": 0.51, "highest_filled_orbital": {"eV": -0.36, "percent_on_the_guest": 15}, "lowest_empty_orbital": {"eV": 0.54, "percent_on_the_guest": 25}}, "0": {"nearest_atoms_Å": {"S": [2.35, 2.35, 2.69], "Se": [2.57]}, "guest_off_its_site_Å": 0.42, "largest_move_of_a_host_atom_Å": 0.23, "the_cell's_moment_μB": 1, "moment_on_the_guest_μB": 0.32, "highest_filled_orbital": {"eV": 0.03, "percent_on_the_guest": 19}, "lowest_empty_orbital": {"eV": 1.08, "percent_on_the_guest": 31}}, "-1": {"nearest_atoms_Å": {"S": [2.42, 2.42, 2.43], "Se": [2.7]}, "guest_off_its_site_Å": 0.32, "largest_move_of_a_host_atom_Å": 0.16, "the_cell's_moment_μB": 0, "highest_filled_orbital": {"eV": 0.58, "percent_on_the_guest": 28}, "lowest_empty_orbital": {"eV": 4.49, "percent_on_the_guest": 2}}}}, "DD-RSH-CAM": {"moments_and_shares": "Hirshfeld's and Voronoi's, in our DFT code", "nearest_atoms_of_the_replaced_atom_Å": {"S": [2.34, 2.34, 2.34], "Se": [2.42]}, "by_charge": {"+1": {"nearest_atoms_Å": {"S": [2.36, 2.37, 2.48], "Se": [2.58]}, "guest_off_its_site_Å": 0.29, "largest_move_of_a_host_atom_Å": 0.21, "the_cell's_moment_μB": 2, "moment_on_the_guest_μB": 0.5, "highest_filled_orbital": {"eV": -0.37, "percent_on_the_guest": 14}, "lowest_empty_orbital": {"eV": 1.13, "percent_on_the_guest": 24}}, "0": {"nearest_atoms_Å": {"S": [2.35, 2.35, 2.68], "Se": [2.56]}, "guest_off_its_site_Å": 0.43, "largest_move_of_a_host_atom_Å": 0.23, "the_cell's_moment_μB": 1, "moment_on_the_guest_μB": 0.32, "highest_filled_orbital": {"eV": 0.06, "percent_on_the_guest": 16}, "lowest_empty_orbital": {"eV": 1.68, "percent_on_the_guest": 31}}, "-1": {"nearest_atoms_Å": {"S": [2.42, 2.43, 2.44], "Se": [2.68]}, "guest_off_its_site_Å": 0.32, "largest_move_of_a_host_atom_Å": 0.17, "the_cell's_moment_μB": 0, "highest_filled_orbital": {"eV": 0.62, "percent_on_the_guest": 25}, "lowest_empty_orbital": {"eV": 5.14, "percent_on_the_guest": 2}}}}}, "structure": {"host": {"relaxed_in": "r²SCAN", "relaxed_by": "our DFT code", "cell": {"a": 5.459}, "sites": [["Zn", "4e", 0.2564, 0.2564, 0.2564], ["Se", "1a", 0, 0, 0], ["S", "3c", 0, 0.5, 0.5]], "starting_structure": "an ordered model of a disordered alloy, made by putting other elements into a structure from the Materials Project or the Crystallography Open Database and relaxing it with the learned potential PET-OMat"}, "defect_in_r²SCAN": {"supercell_vectors_Å": [[-5.459, -5.459, 5.459], [-5.459, 5.459, 5.459], [-5.459, 0.0, -10.918]], "the_16_nearest_atoms_from_the_guest_by_charge_Å": {"+1, not settled": [["S", -1.55, 1.09, 1.42], ["S", 1.44, 1.08, -1.55], ["S", 1.34, -1.66, 1.3], ["Se", -1.42, -1.64, -1.43], ["Zn", 0.0, 2.39, 2.64], ["Zn", 2.67, 2.39, -0.02], ["Zn", -0.03, 2.39, -2.86], ["Zn", -2.85, 2.4, -0.05], ["Zn", 2.66, -0.23, 2.63], ["Zn", -2.9, -0.29, 2.71], ["Zn", 2.72, -0.29, -2.92], ["Zn", -2.83, -0.22, -2.85], ["Zn", -0.01, -3.06, 2.62], ["Zn", 2.65, -3.06, -0.04], ["Zn", -2.82, -3.05, -0.01], ["Zn", 0.01, -3.05, -2.84]], "0": [["S", -1.6, 1.28, 1.32], ["S", 1.34, 1.27, -1.61], ["S", 1.34, -1.63, 1.31], ["Se", -1.46, -1.49, -1.48], ["Zn", -0.08, 2.54, 2.59], ["Zn", 2.61, 2.54, -0.1], ["Zn", 2.61, -0.14, 2.58], ["Zn", -2.9, 2.57, -0.09], ["Zn", -0.06, 2.57, -2.91], ["Zn", -2.89, -0.13, 2.61], ["Zn", 2.64, -0.12, -2.91], ["Zn", -0.03, -2.94, 2.61], ["Zn", 2.64, -2.95, -0.07], ["Zn", -2.84, -2.91, -0.05], ["Zn", -2.86, -0.08, -2.88], ["Zn", -0.02, -2.9, -2.87]], "-1": [["S", -1.71, 1.24, 1.22], ["S", 1.25, -1.72, 1.21], ["S", 1.23, 1.24, -1.72], ["Se", -1.58, -1.59, -1.61], ["Zn", 2.47, -0.21, 2.45], ["Zn", -0.21, 2.48, 2.46], ["Zn", 2.48, 2.48, -0.23], ["Zn", -3.0, -0.18, 2.46], ["Zn", -0.18, -3.01, 2.46], ["Zn", 2.49, -3.01, -0.21], ["Zn", -3.02, 2.49, -0.19], ["Zn", 2.49, -0.17, -3.03], ["Zn", -0.17, 2.5, -3.04], ["S", 1.15, 1.15, 3.85], ["S", 1.15, 3.86, 1.12], ["S", 3.87, 1.14, 1.13]]}}}, "notes": {"on all the methods": ["Charges from +3 to −1 were calculated, in a supercell of 48 atoms whose images lie 9.5 Å apart. There, at one mean-value k-point, away from Γ, VASP relaxed 51 defect structures with PBEsol, and then, with r²SCAN, the best at each charge that the defect held. A relaxation stops, often at its first step in the second functional, once it is predicted to gain under 4 meV more in the first or 8 meV in the second (16 after its first step), and that gain is counted. One that runs out of steps may have up to 50 meV left. The size correction (after Kumagai and Oba) uses a static permittivity of 8.8. Of the structures in PBEsol, 24 began from random distortions, at charges of +2, +1, 0 and −1. Where PBEsol left other forms near the best there, the lowest few were relaxed in r²SCAN too. Last, two in PBEsol began from the best structure of a nearby charge. That stage found no clearly lower state that is counted.", "Only the nearest neighbours are listed, so longer bonds may be left out.", "Every value leaves out spin–orbit coupling, which in r²SCAN narrows the host's gap by 0.05 eV (2%). It is strong in the 5d shell of Au, so any level or spin that involves that shell is less sure.", "The host was relaxed with its symmetry kept. On a coarser k-mesh that both codes took, VASP's gap with the supercell's PAW files differs from our DFT code's in HSE06 by −0.020 eV (−0.7%), and in DD-RSH-CAM by −0.018 eV (−0.5%).", "DD-RSH-CAM's share of exact exchange comes from the electronic permittivity in r²SCAN, and wasn't made self-consistent. Fitted to the screening in the random-phase approximation on r²SCAN's bands, its inverse range is 1.28 Å⁻¹.", "The search can still miss a lower structure. In 91 settled defects of a random sample, twelve further random starting structures at each charge that they held lowered the least energy at some Fermi level by over 0.1 eV in 11, in r²SCAN's first supercell. The median of those falls was 0.4 eV (17% of the gap), and the largest 1.9 eV. Counting unstable charges too, 27 of 424 states fell by over 0.1 eV. This record's values include no such further random structures.", "To scale any error here, 0.1 eV is 3.3% of this crystal's gap in HSE06. The tests and other runs of ours that the methods' notes cite mostly used earlier builds of the programs."], "on r²SCAN": ["Aligned by the mean electrostatic potential, HSE06's valence-band top lies 0.42 eV below r²SCAN's, and its conduction-band bottom 0.22 eV above r²SCAN's, whose gap is 2.40 eV with the supercell's settings. Unless it is said below, a deep level stays put while those edges move, so its depth changes by that edge's shift.", "With r²SCAN, VASP also relaxed the states that are stable or nearly so in a larger supercell, of 96 atoms whose images lie 13.4 Å apart, and corrected them likewise. That changed their energies by −0.16 eV at +1, −0.02 eV at 0, −0.01 eV at 0 with the hole trapped and 0.00 eV at −1. The results include those changes, while the structures and the relaxation that follows a capture are the first cell's. Any other charge takes the change of the nearest one that was repeated without a trapped carrier. Counting from the valence-band top, the first cell alone gave (+1/0) unsettled at 0.20 eV; (0/−1) at 1.19 eV.", "The level (+1/0) isn't settled, since if the localised hole comes out too deep, it comes out too near the valence band. The crossing (+1/−1) doesn't depend on that, and lies 0.77 eV above the valence-band top. At the level (0/−1) the hole is localised on and around one Au (one with 3 S and 1 Se neighbours). Its energy is taken from the orbital that it empties, in the distorted cell with that orbital filled, since r²SCAN would spread it out, and moves with the valence-band top from r²SCAN to HSE06.", "At a charge of +1, with two unpaired electrons and 60% of the atoms' spin on one Au, one Se and one S, it has 3 S at 2.37 to 2.50 Å and 1 Se at 2.60 Å, where Zn had 3 S at 2.34 Å and 1 Se at 2.42 Å, and lies 0.3 Å off the site. At a charge of −1, it has 3 S at 2.45 Å and 1 Se at 2.76 Å, where Zn had 3 S at 2.34 Å and 1 Se at 2.42 Å, and lies 0.3 Å off the site. At a charge of 0 the defect has the localised hole. 44% of its orbital is on one Au, with 25% on one Se nearby. The Au's 3 bonds to S, of 2.45 Å, change by between −0.01 and +0.04 Å, and its bond to Se, of 2.76 Å, shortens by 0.20 Å.", "These energies put the crystal 8 meV per atom above its competing phases of other formulas, which is within the functional's error, so it is taken as level with them, which narrows the chemical potentials' range or fixes them.", "At a charge of 0 the defect can capture an electron from the conduction-band bottom, which frees 1.84 eV. The atoms then move, by 3.1 amu^½ Å in mass-weighted distance, and give 0.25 eV to phonons, so the emission peaks at 1.59 eV. Of that relaxation, 0.11 eV is the correction for the cell's size, mostly for the ions' polarisation beyond it. The motion and its forces are only those within the cell. By the forces that set off that motion, the phonons' mean energy is 27 meV, and so the Huang–Rhys factor is 9.3. That makes the band 0.19 eV wide at half its height in the cold, and 0.28 eV at 300 K. The two states' parabolas cross 2.6 eV up, which is the classical barrier to capture without light. Any error in HSE06's gap passes into these energies. Stiff modes rule the phonons' mean energy, so the Huang–Rhys factor is a lower bound. This isn't the light of a transition within Au's own d or f shells, which wasn't calculated. In our tests of an earlier version of this method in GaN, emission peaks were 0.15 to 0.9 eV too low, or 4 to 26% of its gap.", "Where Au has a partly filled d or f shell, its levels are less sure, since r²SCAN misplaces such a shell. The spin isn't settled, since in the first supercell, with no unpaired electrons the charge of +1 lies only about 0.07 eV higher than with two.", "These numbers aren't settled, and are only for information. Counted from the valence-band top, the runs put the level (+1/0) at 0.35 eV.", "With the Fermi level at the valence-band top, the formation energy is 2.14 eV at a charge of +3. By these runs that charge is never stable, and in a larger cell the defect may not keep it.", "With the Fermi level less than 0.40 eV below the conduction-band bottom its energy is below zero, so it would form until it had pushed the Fermi level back.", "HSE06 often makes so wide a gap too narrow, by a few tenths of an eV or, in the widest, by over 2 eV, so levels may lie further from one edge or both than is given, and one just inside the true gap may be missed. The edges' error also passes into the formation energies of charged states, and of those with a shallow or localised carrier.", "The chemical potentials rest on energies at 0 K in r²SCAN, by our DFT code, of the elements, the host and any competing phases, each relaxed within its symmetry and searched for lower magnetic states in small cells. Those phases were picked from lists of known and predicted crystals by earlier calculations and learned potentials' estimates, so one may have been missed. Unmeasured cells that seem to be only the host with a little of the guest weren't counted.", "The formation energy depends only on the difference between the two chemical potentials, and other pairs may give the same."], "on HSE06": ["Our DFT code then relaxed the perfect cell and seven of the defect's structures in HSE06, on the same lattice. The perfect cell's atoms hardly moved. The valence-band top and the gap of 3.03 eV are HSE06's by our DFT code for the crystal's own cell, whose atoms were relaxed likewise, but on a k-mesh and with its symmetry kept. That hardly changed the gap.", "At each structure's end our DFT code searched for a lower electronic state, with the net spin free. The atoms were held in that search, so it can miss a state that is lower only once they have moved. For the states that count it found none more than 0.03 eV lower.", "With r²SCAN, VASP also relaxed the states that are stable or nearly so in a larger supercell, of 96 atoms whose images lie 13.4 Å apart, and corrected them likewise. That changed their energies by −0.16 eV at +1, −0.01 eV at 0 and 0.00 eV at −1. HSE06 wasn't run in that cell, and its energies at those charges are given the same changes. Any other charge takes the change of the nearest one that was repeated without a trapped carrier. Where its own hole is spread and not trapped, that state takes the change of the one without it.", "As the Fermi level rises through the gap, the defect's charge goes from +1 to 0, then −1. (+1/0) lies 0.26 eV above the valence-band top and 2.78 eV below the conduction-band bottom. (0/−1) lies 1.00 eV above the valence-band top and 2.03 eV below the conduction-band bottom.", "Counting from the valence-band top, the study from r²SCAN's energies, in the same gap, has (+1/0) unsettled at 0.35 eV; (0/−1) at 1.20 eV. That study's energy at a charge of 0 isn't plain r²SCAN's, whose self-interaction tends to spread a carrier. The trapped hole's energy is taken from its orbital, as calculated in the same structure without that carrier.", "At a charge of +1, with two unpaired electrons and 61% of the atoms' spin on one Au, one Se and one S, it has 3 S at 2.37 to 2.49 Å and 1 Se at 2.59 Å, where Zn had 3 S at 2.34 Å and 1 Se at 2.42 Å, and lies 0.3 Å off the site. At a charge of 0, with one unpaired electron and 59% of the atoms' spin on one Au and one Se, it has 3 S at 2.35 to 2.69 Å and 1 Se at 2.57 Å, where Zn had 3 S at 2.34 Å and 1 Se at 2.42 Å, and lies 0.4 Å off the site. At a charge of −1, it has 3 S at 2.42 Å and 1 Se at 2.70 Å, where Zn had 3 S at 2.34 Å and 1 Se at 2.42 Å, and lies 0.3 Å off the site.", "The defect's own relaxation in HSE06 gained 0.01 eV at +3, 0.03 eV at +2, 0.02 eV at +1, 0.01 eV at 0 and 0.01 eV at −1. With self-interaction taken out, the study in r²SCAN traps a hole 1.20 eV from the valence-band top, at a charge of 0. Methods can differ by half an eV or more on such a carrier, even on one structure.", "At a charge of 0 the defect can capture an electron from the conduction-band bottom, which frees 2.03 eV. The atoms then move, by 6.3 amu^½ Å in mass-weighted distance, and give 0.31 eV to phonons, so the emission peaks at 1.72 eV. Of that relaxation, 0.11 eV is the correction for the cell's size, mostly for the ions' polarisation beyond it. The motion and its forces are only those within the cell. By the forces that set off that motion, the phonons' mean energy is 27 meV. That makes the band 0.22 eV wide at half its height in the cold, and 0.31 eV at 300 K. The two states' parabolas cross 2.3 eV up, which is the classical barrier to capture without light. Any error in HSE06's gap passes into these energies. Stiff modes rule the phonons' mean energy, and far softer ones the atoms' motion, so that Huang–Rhys factor can't be trusted. This isn't the light of a transition within Au's own d or f shells, which wasn't calculated. This hybrid's light, as it's calculated here, wasn't checked against measurement.", "Where Au has a partly filled d or f shell, its levels are less sure, since its starting structures and spins come from semilocal functionals, and a hybrid too can misplace such a shell.", "HSE06 often makes so wide a gap too narrow, by a few tenths of an eV or, in the widest, by over 2 eV, so levels may lie further from one edge or both than is given, and one just inside the true gap may be missed.", "The search can miss holes that are trapped on separate anions, and the hybrid was given a further start for them only where its notes say so, on one choice of atoms. So a state with several holes may lie lower than any here, by some tenths of an eV or more, which would move or add levels on the valence band's side."], "on DD-RSH-CAM": ["Our DFT code then relaxed the perfect cell and eight of the defect's structures in DD-RSH-CAM, on the same lattice. The perfect cell's atoms hardly moved. The valence-band top and the gap of 3.71 eV are DD-RSH-CAM's by our DFT code for the crystal's own cell, whose atoms were relaxed likewise, but on a k-mesh and with its symmetry kept. That widened the gap by 0.01 eV. DD-RSH-CAM's share of exact exchange falls from 100% at short range to 18% at long range, which is the inverse of the crystal's electronic permittivity, and is half way between at 0.4 Å.", "At each structure's end our DFT code searched for a lower electronic state, with the net spin free. The atoms were held in that search, so it can miss a state that is lower only once they have moved. For the states that count it found none more than 0.03 eV lower.", "With r²SCAN, VASP also relaxed the states that are stable or nearly so in a larger supercell, of 96 atoms whose images lie 13.4 Å apart, and corrected them likewise. That changed their energies by −0.16 eV at +1, −0.01 eV at 0 and 0.00 eV at −1. DD-RSH-CAM wasn't run in that cell, and its energies at those charges are given the same changes. Any other charge takes the change of the nearest one that was repeated without a trapped carrier. Where its own hole is spread and not trapped, that state takes the change of the one without it.", "As the Fermi level rises through the gap, the defect's charge goes from +1 to 0, then −1. (+1/0) lies 0.55 eV above the valence-band top and 3.15 eV below the conduction-band bottom. (0/−1) lies 1.32 eV above the valence-band top and 2.38 eV below the conduction-band bottom.", "Counting from the valence-band top, the study from r²SCAN's energies, in HSE06's gap of 3.0 eV, has (+1/0) unsettled at 0.35 eV; (0/−1) at 1.20 eV. That puts (0/−1) 1.84 eV below HSE06's conduction-band bottom. That study's energy at a charge of 0 isn't plain r²SCAN's, whose self-interaction tends to spread a carrier. The trapped hole's energy is taken from its orbital, as calculated in the same structure without that carrier.", "At a charge of +1, with two unpaired electrons and 64% of the atoms' spin on one Au, one Se and one S, it has 3 S at 2.36 to 2.48 Å and 1 Se at 2.58 Å, where Zn had 3 S at 2.34 Å and 1 Se at 2.42 Å, and lies 0.3 Å off the site. At a charge of 0, with one unpaired electron and 60% of the atoms' spin on one Au and one Se, it has 3 S at 2.35 to 2.68 Å and 1 Se at 2.56 Å, where Zn had 3 S at 2.34 Å and 1 Se at 2.42 Å, and lies 0.4 Å off the site. At a charge of −1, it has 3 S at 2.43 Å and 1 Se at 2.68 Å, where Zn had 3 S at 2.34 Å and 1 Se at 2.42 Å, and lies 0.3 Å off the site.", "At a charge of +3 it can rearrange, but the best such structure that was found misses being stable by 0.18 eV where it comes nearest: it has 2 S at 2.28 Å and 1 Se at 2.40 Å, where Zn had 3 S at 2.34 Å and 1 Se at 2.42 Å (of which 1 S is now 3.55 Å away), and lies 1.3 Å off the site, and one Se atom has moved 1.8 Å towards the defect's site, and one S and one Se have formed a bond of 2.18 Å.", "The defect's own relaxation in DD-RSH-CAM gained 0.03 eV at +3, 0.04 eV at +2, 0.03 eV at +1, 0.02 eV at 0 and 0.01 eV at −1. With self-interaction taken out, the study in r²SCAN traps a hole 1.20 eV from the valence-band top, at a charge of 0. Methods can differ by half an eV or more on such a carrier, even on one structure.", "At a charge of 0 the defect can capture an electron from the conduction-band bottom, which frees 2.38 eV. The atoms then move, by 6.5 amu^½ Å in mass-weighted distance, and give 0.34 eV to phonons, so the emission peaks at 2.05 eV. Of that relaxation, 0.11 eV is the correction for the cell's size, mostly for the ions' polarisation beyond it. The motion and its forces are only those within the cell. By the forces that set off that motion, the phonons' mean energy is 28 meV. That makes the band 0.23 eV wide at half its height in the cold, and 0.33 eV at 300 K. The two states' parabolas cross 3.1 eV up, which is the classical barrier to capture without light. Any error in DD-RSH-CAM's gap passes into these energies. Stiff modes rule the phonons' mean energy, and far softer ones the atoms' motion, so that Huang–Rhys factor can't be trusted. This isn't the light of a transition within Au's own d or f shells, which wasn't calculated. This hybrid's light, as it's calculated here, wasn't checked against measurement.", "Where Au has a partly filled d or f shell, its levels are less sure, since its starting structures and spins come from semilocal functionals, and a hybrid too can misplace such a shell.", "The search can miss holes that are trapped on separate anions, and the hybrid was given a further start for them only where its notes say so, on one choice of atoms. So a state with several holes may lie lower than any here, by some tenths of an eV or more, which would move or add levels on the valence band's side."]}, "run_times": ["HSE06 single point, with a search for lower states, in our DFT code, 2 runs (48 atoms): 65 to 123 s each on 8 vCPUs (AMD EPYC).", "HSE06 relaxation, with a search for lower states, in our DFT code, 8 runs (48 atoms): 52 to 1,444 s each on 8 vCPUs (AMD EPYC, Intel Xeon).", "HSE06 band edges of the host in our DFT code, 2 runs (8 atoms): 10 s each on 16 vCPUs (Intel Xeon).", "HSE06 relaxation of the host's own cell in our DFT code (8 atoms): 12 s on 8 vCPUs (AMD EPYC).", "DD-RSH-CAM single point, with a search for lower states, in our DFT code, 2 runs (48 atoms): 80 to 678 s each on 8 vCPUs (AMD EPYC, Intel Xeon).", "DD-RSH-CAM relaxation, with a search for lower states, in our DFT code, 9 runs (48 atoms): 73 to 2,162 s each on 8 vCPUs (AMD EPYC, Intel Xeon).", "DD-RSH-CAM band edges of the host in our DFT code, 2 runs (8 atoms): 15 to 16 s each on 16 vCPUs (AMD EPYC, Intel Xeon).", "DD-RSH-CAM relaxation of the host's own cell in our DFT code (8 atoms): 11 s on 8 vCPUs (AMD EPYC).", "HSE06 single point of a reference in our DFT code, 2 runs (1 to 2 atoms): 9 to 24 s each on 8 vCPUs (AMD EPYC).", "r²SCAN single point, with a search for lower states, in our DFT code, 4 runs (48 atoms): 29 to 84 s each on 8 vCPUs (AMD EPYC).", "r²SCAN single point of a reference in our DFT code, 2 runs (1 to 2 atoms): 4 s each on 8 vCPUs (AMD EPYC)."]}